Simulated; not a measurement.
{"formula": "Cu2CrSe4", "space_group": "I-42m", "property": "band gap", "method": {"name": "HSE06, without phonons or spin–orbit coupling, but for the values that name the coupling", "program": "dft", "known_error": "In our tests on eight compounds of Cr, Fe, Co or Ni without moments, HSE06's gap was always wider than the measured one, by 0.5 to 2.3 eV, about as much as it lay above plain r²SCAN's."}, "notes": ["Coordinates of k are in the reciprocal axes of the conventional cell."], "values": {"band_gap_eV": 0.87, "gap_type": "indirect", "valence_top_at": "zone-boundary point k = (0.5, 0.5, 0)", "conduction_bottom_at": "zone-boundary point k = (0, 0, 1)", "least_direct_gap_eV": 1.04, "least_direct_gap_at": "zone-boundary point k = (0.5, 0.5, 0)", "band_gap_with_spin_orbit_eV": 0.86}, "structure": {"cell": {"a": 5.379, "c": 10.548}, "sites": [["Cu", "4c", 0, 0.5, 0], ["Cr", "2a", 0, 0, 0], ["Se", "8i", 0.2344, 0.2344, 0.132]], "relaxed_in": "r²SCAN+rVV10", "starting_structure": "a guess, made by putting other elements into another crystal's structure, and relaxing or resizing it with learned potentials"}, "ground_state": {"method": "r²SCAN+rVV10", "program": "dft", "energy_above_hull_meV_per_atom": 144, "band_gap_eV": 0.22, "magnetic_order": "none"}, "notes_on_the_results": {"notes": ["The gap with spin–orbit coupling is HSE06's, less the 0.01 eV that the coupling takes from the gap in r²SCAN on this structure."]}, "run_times": {"this_property": ["HSE06 single point with band energies (7 atoms, 5×5×5 k-mesh, bands at 5 k-points): 49 s on 16 vCPUs (AMD EPYC).", "HSE06 single point (7 atoms, 5×5×5 k-mesh): 50 s on 16 vCPUs (AMD EPYC).", "r²SCAN single point, 2 runs (7 atoms): 9 s (75 k-points) and 12 s (245 k-points) on 4 vCPUs (AMD EPYC).", "r²SCAN single point with band energies, 2 runs (7 atoms, 147 k-points): 10 s (bands at 7 k-points) and 20 s (bands at 92 k-points) on 4 vCPUs (AMD EPYC).", "r²SCAN+SOC single point with band energies (7 atoms, 5×5×5 k-mesh, with a search for the band edges over many further k-points): 23 s on 16 vCPUs (AMD EPYC).", "Together these used 36 vCPU-minutes.", "Of these, the runs added for a study of the band edges with spin–orbit coupling (methods run: r²SCAN, r²SCAN+SOC) used 9.5 vCPU-minutes.", "A calculation may also rest on runs that weren't added for it."]}}